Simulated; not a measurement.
{"formula": "Mo2Mn5SiB2", "space_group": "P4/mbm", "property": "orbital make-up of the electronic states", "method": {"name": "r²SCAN, with Löwdin's projections of the states", "program": "our DFT code", "known_error": "In our tests on 61 crystals, our DFT code and VASP agreed within 0.05 eV on a centre and 1 point on a share nine times in ten, but another choice of orbitals often changes a share by 10 to 60% of itself, and typically moves a centre by 0.1 eV, or by 0.3 for an early metal's d and 0.7 for a metal's p."}, "notes": ["Our DFT code projects the states on free atoms' orbitals, made orthogonal by Löwdin's method, and our own script averages over energy, so counts and shares are approximate.", "A shell's centre is the mean energy of the middle 80% of its filled states, over all its element's atoms, and its marks are the means around their 10% and 90% points. Its count includes its share of the bonds, so a formally empty shell has one too.", "Energies are from the Fermi level, and states are counted down to −12 eV, or −17 for Mo 4d, Si 3p and B 2p. A shell may have gaps between its marks, so its centre is a mean and needn't be a level. Weight in a distant band can pull a mark far out, and the centre too.", "Densities of states are of both spins, and are converged to about 5%, except beside narrow peaks and in dips. Those at the Fermi level are averaged over about 0.1 eV, so beside a steep edge they take in its tail.", "The rest of the states lies in shells that aren't named, such as most elements' outer s, or in no orbital, as between the atoms. Most metals' empty p shells aren't projected on, so their neighbours' counts and shares take in part of that weight.", "The remaining notes are on the crystal's structure and ground state.", "r²SCAN can give a metal moments that are too large, or that the real one lacks, and can choose the wrong order."], "caution": "The crystal's structure or ground state is in some doubt; see the notes after the results.", "structure": {"cell": {"a": 8.475, "c": 3.142}, "sites": [["Mo", "4g", 0.1716, 0.6716, 0], ["Mn", "2c", 0, 0.5, 0.5], ["Mn", "8j", 0.0641, 0.2154, 0.5], ["Si", "2a", 0, 0, 0], ["B", "4g", 0.3787, 0.8787, 0]], "relaxed_in": "r²SCAN", "starting_structure": "a calculated one from the Alexandria database"}, "values": {"filled_shells": {"Mo 4d": {"electrons_per_atom": 5.3, "centre_eV": -2.81, "lower_mark_eV": -5.8, "upper_mark_eV": -0.6}, "Mn 3d": {"electrons_per_atom": 5.8, "centre_eV": -2.68, "lower_mark_eV": -5.0, "upper_mark_eV": -0.8}, "Si 3p": {"electrons_per_atom": 3.1, "centre_eV": -4.32, "lower_mark_eV": -7.0, "upper_mark_eV": -1.5}, "B 2p": {"electrons_per_atom": 2.7, "centre_eV": -4.17, "lower_mark_eV": -6.4, "upper_mark_eV": -1.8}}, "states_at_the_fermi_level_per_eV_per_atom": 0.68, "mean_states_per_eV_per_atom_in_ranges_from_the_fermi_level": {"−1.5 to 0 eV": 0.75, "−0.3 to 0 eV": 0.57, "0 to 0.3 eV": 0.8, "0 to 1.5 eV": 0.74}, "shares_at_the_fermi_level_percent": {"Mn 3d": 57, "Mo 4d": 27, "B 2p": 4, "Si 3p": 3, "the rest": 9}, "states_at_the_fermi_level_per_eV_per_atom_of_its_element": {"Mo 4d": 0.91, "Mn 3d": 0.78, "Si 3p": 0.19, "B 2p": 0.14}}, "ground_state": {"method": "r²SCAN", "program": "our DFT code", "energy_above_hull_meV_per_atom": 177, "magnetic_order": "antiferromagnetic", "kind_of_order_is_decided_in_this_method": false}, "notes_on_the_results": {"notes": ["Within 1.5 eV of the Fermi level the density of states, per eV and atom and averaged over about 0.1 eV, is highest (1.16) at −1.35 eV. Within 1.5 eV of the Fermi level it is lowest (0.52) at −0.20 eV.", "The remaining notes are on the crystal's structure and ground state.", "The magnetic order is undecided, since the lowest states are too close to rank with confidence."]}, "run_times": {"this_property": ["Our DFT code, r²SCAN single point with density of states (20 atoms, 275 k-points, 1,344-point k-mesh for the density of states, spin-polarised): 3.8 min on 16 vCPUs (Intel Xeon)."]}}